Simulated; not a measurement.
{"formula": "MgHfMoO6", "space_group": "P4_2nm", "property": "elastic stiffness", "method": {"name": "r²SCAN, from the stresses under strains of about 1% with the atoms relaxed, at 0 K", "program": "dft", "known_error": "In our tests of r²SCAN on semiconductors and insulators without moments, the bulk modulus was typically 6% from the measured one (167 crystals), and the shear modulus 4%, mostly too high (57)."}, "notes": ["The constants are the independent ones, in Voigt's notation, with x along a and y in the plane of a and b.", "The first three moduli are a polycrystal's, as Hill's means of Reuss's and Voigt's bounds, and they give the sound speeds and the Debye temperature. The hydrostatic bulk modulus is a single crystal's, in the limit of zero pressure. The minimum conductivity is Cahill's estimate of what vibrations alone would carry in the same solid fully disordered, at high temperature, and isn't the crystal's.", "An elastically stable crystal can still have unstable vibrations.", "The values leave out spin–orbit coupling.", "The remaining notes are on the crystal's structure and ground state.", "The gap in r²SCAN is typically 20 to 30% too narrow, by our tests."], "structure": {"cell": {"a": 4.736, "c": 9.207}, "sites": [["Mg", "2a", 0, 0, 0], ["Hf", "2a", 0, 0, 0.3319], ["Mo", "2a", 0, 0, 0.6672], ["O", "4c", 0.1904, 0.1904, 0.5139], ["O", "4c", 0.1921, 0.1921, 0.8217], ["O", "4c", 0.2119, 0.2119, 0.1702]], "relaxed_in": "r²SCAN", "starting_structure": "a calculated one from the Alexandria database"}, "values": {"bulk_modulus_GPa": 176, "shear_modulus_GPa": 88.6, "young_modulus_GPa": 228, "poisson_ratio": 0.28, "elastically_stable": true, "elastic_constants_GPa": {"C11": 231, "C12": 152, "C13": 113, "C33": 383, "C44": 82.3, "C66": 175}, "density_g_per_cm3": 6.35, "hydrostatic_bulk_modulus_GPa": 174, "bulk_modulus_bounds_GPa": [174, 178], "shear_modulus_bounds_GPa": [78.0, 99.1], "universal_anisotropy_index": 1.4, "bulk_over_shear_modulus": 1.99, "young_moduli_along_x_y_z_GPa": [127, 127, 316], "linear_compressibilities_along_x_y_z_per_TPa": [2.23, 2.23, 1.29], "longitudinal_sound_speed_km_per_s": 6.81, "transverse_sound_speed_km_per_s": 3.74, "mean_sound_speed_km_per_s": 4.16, "debye_temperature_K": 550, "minimum_lattice_thermal_conductivity_W_per_m_K": 1.6}, "ground_state": {"method": "r²SCAN", "program": "dft", "energy_above_hull_meV_per_atom": 98, "magnetic_order": "none"}, "run_times": {"this_property": ["r²SCAN relaxation in a fixed cell for the elastic constants, 5 runs (18 atoms, 100 k-points): from 10 s (3 steps) to 38 s (10 steps) on 16 vCPUs (AMD EPYC), summing to 2.3 min."]}}